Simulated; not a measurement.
{"formula": "RbVBr3", "space_group": "P-3c1", "property": "Bader charges", "method": {"name": "r²SCAN+U+rVV10 (U = 1 eV on V), with Bader's analysis of the density", "program": "our DFT code", "known_error": "In our tests on over 100 crystals, our DFT code's and VASP's mean charges of an element differed by 0.01 e in the median, and by about 0.3 e at most, in perchlorates, where our DFT code's match a calculation with all the electrons."}, "notes": ["A Bader charge is not an oxidation state: in a salt it's usually smaller, and in an alloy it also counts how the atoms share the space.", "Our own script averages the atoms' charges, and gives any maximum of the density on a bond between two like atoms of a non-metal or metalloid to those atoms.", "The remaining notes are on the crystal's structure and ground state.", "In our tests on five chlorides and bromides, the gap in r²SCAN with a U was up to 1.5 eV too narrow.", "r²SCAN+U+rVV10 can choose the wrong magnetic order, or give one to a crystal that really has none."], "values": {"mean_charges_e": {"Rb": 0.88, "V": 1.33, "Br": -0.73}, "mean_basin_volumes_Å3": {"Rb": 29.2, "V": 11.8, "Br": 35.7}}, "structure": {"cell": {"a": 12.775, "c": 6.285}, "sites": [["Rb", "6f", 0.3324, 0, 0.25], ["V", "2b", 0, 0, 0], ["V", "4d", "1/3", "2/3", 0.0387], ["Br", "6f", 0.8343, 0, 0.25], ["Br", "12g", 0.1675, 0.5012, 0.7892]], "relaxed_in": "r²SCAN+U+rVV10 (U = 1 eV on V)", "starting_structure": "a calculated one from the Materials Project"}, "ground_state": {"method": "r²SCAN+U+rVV10", "program": "our DFT code", "energy_above_hull_meV_per_atom": 0, "magnetic_order": "antiferromagnetic"}, "run_times": {"this_property": ["Our DFT code, r²SCAN+U+rVV10 single point with Bader charges (30 atoms, 45 k-points, spin-polarised): 72 s on 16 vCPUs (AMD EPYC)."]}}